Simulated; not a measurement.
{"material": "Ce(111) on Ta₂C(01−11) (anti-CdI₂ structure)", "family": "metal films on conducting carbides and nitrides", "design": {"metal": "Ce(111)", "substrate": "Ta2C(01-11)"}, "interface": "Ce(111) on Ta₂C(01−11) (anti-CdI₂ structure)", "metal_structure": "fcc", "model": "A clean film on a clean face, at 0 K. It is strained to a common cell with at least six of its atoms to a layer, and never to a smaller one or a multiple of that, even where the two lattices match, so it usually meets the face at many different sites. The work of adhesion is the work to part them, or twice the metal's surface energy if that is less. The contact angle follows from it by the Young–Dupré equation.", "method": "r²SCAN+rVV10 with PAW at 450 eV, in the DFT code. The learned potential PET-MAD searched for the face's reconstruction and the film's placing, and DFT relaxed the lowest that it found, with the ceramic's lower half held and the film's outer layers rigid. There is no dipole correction. Each material's crystal and surface energy, and an insulator's band edges, were calculated once beforehand, and aren't among this design's timed runs.", "check_against_measurements": {"summary": "The work of adhesion was compared with published wetting, mostly read at second hand (Samsonov 1980, Xiao 1996, Nicholas 1998, Frage 2002, and others). Nearly all is of liquid drops, whose works were divided by 0.78, the median ratio of the liquids' measured tensions to the calculated surface energies. Only six pairs on these crystals were scored, too few for a verdict. Changes between Ag, Cu, Co and Ni on TiN were 0.89 J/m² off, against 1.68 for predicting none. The one change of substrate was 2.7 J/m² off, against a single doubtful angle for Co on ZrN, so the least change is supported only for a change of metal. On TiN and TiC, Ag, Cu, Co and Sn came out 0.5 to 1.2 J/m² too high. Pairs that reacted in the laboratory or were disputed were left out, though some are allowed here, such as Co on TiC. The angle was not scored, and the height is unchecked. Those six are all on the rock salt structure. Two that were found later, Cu on Mo₂C and Ag on Ti₂SnC, were missed by 0.1 and 0.2 J/m². The second was calculated to wet fully, so its value is just twice silver's surface energy. The other structures are unchecked, as are films of Sb, Bi and compounds.", "properties": {"work of adhesion": {"bar": "missed, with an error in a change of 1.30 J/m² where at most 0.45 was allowed, on 4 independent changes where 8 were needed", "least_change_taken_as_resolved": "1.5 J/m²"}}}, "known_limit": "The work to part is the strained film's, while the metal's surface energy is the unstrained one. The contact angle, the cap on the work of adhesion and any interface energy therefore mix the two, and may be biased where the strain changes the film's area by over 5%, as it does in this cell. The size of that bias wasn't calculated.", "work_of_adhesion_J_per_m2": 2.87, "work_to_part_J_per_m2": 3.24, "work_to_part_before_sides_relax_J_per_m2": 3.46, "work_to_part_by_PET_MAD_J_per_m2": 3.08, "given_back_as_sides_relax_J_per_m2": {"film": 0.15, "ceramic": 0.07}, "contact_angle_degrees": 0, "metal_surface_energy_J_per_m2": 1.44, "ceramic_surface_energy_mean_of_both_faces_J_per_m2": 3.0, "first_layer_above_highest_ceramic_atom_angstrom": 2.52, "first_layer_to_nearest_ceramic_atom": {"Ce–Ta": {"least_angstrom": 2.93, "mean_angstrom": 3.14, "film_atoms": 7, "film_atoms_near_the_least": 5, "near_means_within_angstrom": 0.35}, "Ce–C": {"least_angstrom": 2.58, "mean_angstrom": 3.1, "film_atoms": 7, "film_atoms_near_the_least": 4, "near_means_within_angstrom": 0.35}}, "in_the_top_angstrom_of_a_cell_of_the_bare_face": "1 C and 2 Ta", "area_angstrom2": 69.7, "film_principal_strains": [0.057, 0.0191], "angle_as_laid_between_film_shortest_in_plane_bond_and_face_shortest_repeat_degrees": 13.6, "k_mesh": [5, 2, 1], "crystals": ["Ta₂C is indexed in P-3m1, with a = 3.103 Å, c = 4.933 Å, as DFT relaxed it. It started from the Crystallography Open Database's entry 8101059, which PET-MAD relaxed first."], "structure_relaxed_by_PET_MAD": {"cell_angstrom": [[1.551, 5.617, 0.0], [-10.86, 5.617, 0.0], [0.0, 0.0, 28.744]], "elements": ["Ta", "Ta", "Ta", "Ta", "C", "C", "C", "C", "Ta", "Ta", "Ta", "Ta", "Ta", "Ta", "Ta", "Ta", "C", "C", "C", "C", "Ta", "Ta", "Ta", "Ta", "Ta", "Ta", "Ta", "Ta", "C", "C", "C", "C", "Ta", "Ta", "Ta", "Ta", "Ta", "Ta", "Ta", "Ta", "C", "C", "C", "C", "Ta", "Ta", "Ta", "Ta", "Ce", "Ce", "Ce", "Ce", "Ce", "Ce", "Ce", "Ce", "Ce", "Ce", "Ce", "Ce", "Ce", "Ce", "Ce", "Ce", "Ce", "Ce", "Ce", "Ce", "Ce", "Ce", "Ce", "Ce", "Ce", "Ce", "Ce", "Ce"], "positions_angstrom": [[-6.205, 6.671, 5.564], [-3.102, 6.671, 5.564], [-9.308, 6.671, 5.564], [-1.551, 1.054, 5.564], [-7.757, 8.163, 5.5], [-4.654, 8.163, 5.5], [0.0, 2.546, 5.5], [-3.103, 2.546, 5.5], [-7.757, 4.025, 5.847], [-4.654, 4.025, 5.847], [-9.308, 9.642, 5.847], [-1.551, 4.025, 5.847], [-7.757, 7.942, 7.819], [-4.654, 7.942, 7.819], [-0.0, 2.325, 7.819], [-3.103, 2.325, 7.819], [-6.206, 9.474, 7.987], [-4.654, 3.856, 7.987], [-9.308, 9.474, 7.987], [-1.551, 3.856, 7.987], [-9.308, 5.385, 8.174], [-6.206, 5.385, 8.174], [-0.0, 5.385, 8.174], [-3.103, 5.385, 8.174], [-6.2, 9.225, 10.178], [-4.647, 3.624, 10.168], [-9.314, 9.218, 10.176], [-1.557, 3.61, 10.182], [-9.311, 5.133, 10.371], [-6.203, 5.15, 10.381], [-0.002, 5.134, 10.387], [-3.101, 5.151, 10.388], [-7.764, 6.656, 10.521], [-4.656, 6.672, 10.51], [-0.002, 1.037, 10.53], [-1.547, 6.66, 10.518], [-9.304, 4.943, 12.527], [-6.172, 4.979, 12.533], [-0.006, 4.955, 12.556], [-3.104, 4.994, 12.562], [-7.756, 6.463, 12.755], [-4.66, 6.528, 12.732], [-0.007, 0.837, 12.772], [-1.553, 6.493, 12.754], [-6.242, 7.982, 12.841], [-3.093, 7.989, 12.787], [-9.326, 7.934, 12.854], [-1.555, 2.339, 12.842], [-12.483, 11.944, 15.33], [-10.243, 14.914, 15.486], [-9.272, 11.554, 15.33], [-15.703, 12.467, 15.31], [-13.62, 15.336, 15.475], [-17.546, 20.227, 15.471], [-16.951, 16.674, 15.245], [-11.539, 14.493, 17.941], [-10.572, 11.213, 17.842], [-8.07, 13.81, 17.836], [-14.996, 15.253, 17.916], [-12.323, 17.402, 17.774], [-18.27, 15.888, 18.206], [-15.616, 17.996, 17.734], [-11.187, 16.155, 20.577], [-10.3, 12.945, 20.577], [-9.414, 9.735, 20.577], [-14.512, 16.958, 20.577], [-13.625, 13.748, 20.577], [-17.836, 17.76, 20.577], [-16.949, 14.55, 20.577], [-12.221, 12.41, 23.244], [-9.783, 14.818, 23.244], [-8.897, 11.608, 23.244], [-15.546, 13.213, 23.244], [-13.108, 15.62, 23.244], [-17.319, 19.632, 23.244], [-16.432, 16.422, 23.244]]}, "structure_relaxed_by_DFT": {"cell_angstrom": [[1.551, 5.617, 0.0], [-10.86, 5.617, 0.0], [0.0, 0.0, 28.744]], "elements": ["Ta", "Ta", "Ta", "Ta", "C", "C", "C", "C", "Ta", "Ta", "Ta", "Ta", "Ta", "Ta", "Ta", "Ta", "C", "C", "C", "C", "Ta", "Ta", "Ta", "Ta", "Ta", "Ta", "Ta", "Ta", "C", "C", "C", "C", "Ta", "Ta", "Ta", "Ta", "Ta", "Ta", "Ta", "Ta", "C", "C", "C", "C", "Ta", "Ta", "Ta", "Ta", "Ce", "Ce", "Ce", "Ce", "Ce", "Ce", "Ce", "Ce", "Ce", "Ce", "Ce", "Ce", "Ce", "Ce", "Ce", "Ce", "Ce", "Ce", "Ce", "Ce", "Ce", "Ce", "Ce", "Ce", "Ce", "Ce", "Ce", "Ce"], "positions_angstrom": [[-6.205, 6.671, 5.564], [-3.102, 6.671, 5.564], [-9.308, 6.671, 5.564], [-1.551, 1.054, 5.564], [-7.757, 8.163, 5.5], [-4.654, 8.163, 5.5], [0.0, 2.546, 5.5], [-3.103, 2.546, 5.5], [-7.757, 4.025, 5.847], [-4.654, 4.025, 5.847], [-9.308, 9.642, 5.847], [-1.551, 4.025, 5.847], [-7.757, 7.942, 7.819], [-4.654, 7.942, 7.819], [-0.0, 2.325, 7.819], [-3.103, 2.325, 7.819], [-6.206, 9.474, 7.987], [-4.654, 3.856, 7.987], [-9.308, 9.474, 7.987], [-1.551, 3.856, 7.987], [-9.308, 5.385, 8.174], [-6.206, 5.385, 8.174], [0.0, 5.385, 8.174], [-3.103, 5.385, 8.174], [-6.205, 9.239, 10.16], [-4.653, 3.627, 10.154], [-9.312, 9.228, 10.164], [-1.556, 3.615, 10.165], [-9.313, 5.149, 10.34], [-6.206, 5.163, 10.352], [-0.006, 5.148, 10.345], [-3.109, 5.159, 10.356], [-7.764, 6.674, 10.516], [-4.658, 6.686, 10.513], [-0.005, 1.052, 10.513], [-1.553, 6.676, 10.507], [-9.316, 4.958, 12.498], [-6.188, 4.998, 12.51], [-0.015, 4.977, 12.513], [-3.102, 5.016, 12.524], [-7.775, 6.481, 12.77], [-4.66, 6.527, 12.741], [-0.022, 0.845, 12.726], [-1.555, 6.51, 12.722], [-6.238, 8.008, 12.807], [-3.088, 8.028, 12.774], [-9.361, 7.973, 12.828], [-1.563, 2.38, 12.808], [-12.49, 12.017, 15.3], [-10.237, 14.937, 15.427], [-9.306, 11.544, 15.254], [-15.724, 12.69, 15.336], [-13.65, 15.376, 15.423], [-17.609, 20.071, 15.424], [-17.007, 16.65, 15.266], [-11.411, 14.423, 17.915], [-10.499, 11.244, 17.924], [-7.999, 13.686, 17.856], [-14.746, 15.156, 17.929], [-12.267, 17.536, 17.885], [-18.096, 16.078, 17.948], [-15.587, 18.305, 17.844], [-11.162, 16.191, 20.551], [-10.275, 12.981, 20.551], [-9.389, 9.772, 20.551], [-14.486, 16.994, 20.551], [-13.6, 13.784, 20.551], [-17.81, 17.796, 20.551], [-16.924, 14.586, 20.551], [-12.196, 12.446, 23.219], [-9.758, 14.854, 23.219], [-8.871, 11.644, 23.219], [-15.52, 13.249, 23.219], [-13.082, 15.656, 23.219], [-17.293, 19.668, 23.219], [-16.407, 16.459, 23.219]]}, "work_of_adhesion_is_capped": "The calculated work to part is larger than the metal's own work of cohesion, so the work of adhesion is the latter. The work to part is the interface's, and a margin of under about 0.1 J/m² doesn't settle which would break first.", "run_times": ["search of a film's placings with PET-MAD (76 atoms): 76 s on 16 vCPUs (AMD EPYC).", "r²SCAN+rVV10 relaxation of a slab, 3 runs (28 to 76 atoms): 2,552 to 4,338 s each on 16 vCPUs (AMD EPYC, Intel Xeon).", "r²SCAN+rVV10 relaxation of a slab, 2 runs (48 atoms): 36 to 73 s each on 16 vCPUs (AMD EPYC, Intel Xeon)."]}